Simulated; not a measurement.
{"formula": "CaTeO4", "space_group": "Pbcn", "property": "Bader charges", "method": {"name": "r²SCAN, with Bader's analysis of the density", "program": "our DFT code", "known_error": "In our tests on over 100 crystals, our DFT code's and VASP's mean charges of an element differed by 0.01 e in the median, and by about 0.3 e at most, in perchlorates, where our DFT code's match a calculation with all the electrons."}, "notes": ["A Bader charge is not an oxidation state: in a salt it's usually smaller, and in an alloy it also counts how the atoms share the space.", "Our own script averages the atoms' charges, and gives any maximum of the density on a bond between two like atoms of a non-metal or metalloid to those atoms.", "The values leave out spin–orbit coupling.", "The remaining notes are on the crystal's structure and ground state.", "The gap in r²SCAN is typically 20 to 30% too narrow, by our tests."], "caution": "The crystal's structure or ground state is in some doubt; see the notes after the results.", "values": {"mean_charges_e": {"Ca": 1.67, "Te": 3.4, "O": -1.27}, "mean_basin_volumes_Å3": {"Ca": 12.3, "Te": 8.8, "O": 15.5}}, "structure": {"cell": {"a": 5.233, "b": 12.689, "c": 5.005}, "sites": [["Ca", "4c", 0, 0.1697, 0.25], ["Te", "4c", 0, 0.4278, 0.25], ["O", "8d", 0.2021, 0.4559, 0.572], ["O", "8d", 0.2198, 0.327, 0.1159]], "relaxed_in": "r²SCAN", "starting_structure": "a calculated one from the Materials Project"}, "ground_state": {"method": "r²SCAN", "program": "our DFT code", "energy_above_hull_meV_per_atom": 0, "magnetic_order": "none"}, "notes_on_the_results": {"notes": ["The remaining notes are on the crystal's structure and ground state.", "Learned potentials relaxed some other structures of this formula and put them higher, and DFT didn't calculate them, so one may still be lower."]}, "run_times": {"this_property": ["Our DFT code, r²SCAN single point with Bader charges (24 atoms, 120 k-points): 14 s on 16 vCPUs (AMD EPYC)."]}}